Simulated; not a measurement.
{"formula": "C16H26NiO2S4", "space_group": "P-1", "property": "spin–orbit splittings at the band edges", "method": {"name": "r²SCAN with spin–orbit coupling", "program": "dft", "known_error": "In our tests on 11 semiconductors with no atom heavier than tellurium, r²SCAN's split-off energies were typically 5% under the measured ones (in Carrier and Wei, arXiv:cond-mat/0403409), while its gaps are usually too narrow, and its spin splittings have had only one test against measurement (Sakano et al., arXiv:1205.3005)."}, "notes": ["The bands, and so the gap, were made self-consistent with spin–orbit coupling, with no atom moved.", "The crystal has an inversion, which with time reversal keeps every level twofold, so no band's spins are split.", "Coordinates of k are in the reciprocal axes of the conventional cell."], "caution": "The crystal's structure or ground state is in some doubt; see the notes after the results.", "structure": {"cell": {"a": 6.542, "b": 7.874, "c": 10.243, "alpha": 105.8, "beta": 98.06, "gamma": 108.59}, "sites": [["Ni", "1a", 0, 0, 0], ["H", "2i", 0.0617, 0.7932, 0.4411], ["H", "2i", 0.0003, 0.7457, 0.1787], ["H", "2i", 0.1351, 0.0247, 0.6758], ["H", "2i", 0.1907, 0.4737, 0.943], ["H", "2i", 0.1022, 0.3872, 0.5039], ["H", "2i", 0.2391, 0.1204, 0.4735], ["H", "2i", 0.3002, 0.5834, 0.7489], ["H", "2i", 0.3552, 0.2265, 0.9179], ["H", "2i", 0.3643, 0.8425, 0.3027], ["H", "2i", 0.4886, 0.992, 0.7709], ["H", "2i", 0.4327, 0.9349, 0.5872], ["H", "2i", 0.4424, 0.3351, 0.5903], ["H", "2i", 0.5046, 0.4028, 0.8545], ["C", "2i", -0.0149, 0.6866, 0.813], ["C", "2i", 0.1602, 0.3692, 0.84], ["C", "2i", 0.1041, 0.317, 0.5824], ["C", "2i", 0.1486, 0.4582, 0.7269], ["C", "2i", 0.297, 0.1378, 0.692], ["C", "2i", 0.279, 0.2265, 0.5774], ["C", "2i", 0.3431, 0.2878, 0.8346], ["C", "2i", 0.4732, 0.0501, 0.6862], ["O", "2i", 0.0392, 0.4751, 0.2777], ["S", "2i", 0.2232, 0.2282, 0.1923], ["S", "2i", 0.2111, 0.8363, 0.9463]], "relaxed_in": "r²SCAN+rVV10", "starting_structure": "a measured one from the Crystallography Open Database"}, "values": {"r²SCAN_gap_without_the_coupling_eV": 1.79, "r²SCAN_gap_with_the_coupling_eV": 1.77, "valence_top_at": "near k = (0.46, 0.04, −0.04)", "conduction_bottom_at": "near k = (0.29, 0.19, −0.48)", "valence_spin_splitting_meV": 0, "valence_spin_splitting_coefficient_α_eV_Å": 0, "conduction_spin_splitting_meV": 0, "conduction_spin_splitting_coefficient_α_eV_Å": 0}, "ground_state": {"method": "r²SCAN+rVV10", "program": "dft", "energy_above_hull_meV_per_atom": 108, "magnetic_order": "none"}, "notes_on_the_results": {"notes": ["Without the coupling, neither edge is a threefold level that lies clear of the other bands, so no split-off energy is given.", "The remaining notes are on the crystal's structure and ground state.", "Its volume ends 7% smaller than in the measured structure from which it began. The calculation leaves out thermal and zero-point expansion.", "In our tests on crystals of molecules, so narrow a gap in r²SCAN+rVV10 was typically 40 to 50% narrower than HSE06's."]}, "run_times": {"this_property": ["r²SCAN single point, 2 runs (49 atoms): 8 s (24 k-points) and 13 s (100 k-points) on 16 vCPUs (AMD EPYC).", "r²SCAN single point with band energies, 2 runs (49 atoms, 24 k-points): 12 s (bands at 38 k-points) and 19 s (bands at 92 k-points) on 16 vCPUs (AMD EPYC).", "r²SCAN+SOC single point with band energies (49 atoms, 24 k-points, with a search for the band edges over many further k-points): 20 s on 16 vCPUs (AMD EPYC).", "Together these used 19 vCPU-minutes."]}}